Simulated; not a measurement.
{"material": "amorphous C₃₃H₂₇Si₂₇N₁₃ at 2.168 g/cm³", "nominal_atomic_percent": {"C": 33.0, "H": 27.0, "N": 13.0, "Si": 27.0}, "how_its_cells_were_made": "Learned potentials (NEPs) cooled 6 melts of about 123 atoms (starting temperature 3600 to 4000 K) at 8 to 35 K/ps, at the stated density. Of several coolings of each, the amorphous one of lowest energy was annealed by the learned potential PET-MAD. The amorphous ones were 6 from NEP89. VASP, in r²SCAN+rVV10 without spin, then relaxed each glass's atoms at 0 K. Springs hindered gas molecules from forming while it was hot. The density is an input. So fast a quench leaves far more dangling bonds than a real film has, and the composition may really crystallise or unmix.", "cell": "Number 4 of 6. One cell's values scatter about the glass's.", "atoms_in_the_cell": {"C": 41, "H": 34, "N": 16, "Si": 34}, "structure": {"method": "A learned potential's quench, last relaxed in r²SCAN+rVV10 by our DFT code.", "cubic_cell_side_angstrom": 10.932, "positions_angstrom": {"C": [[9.19, 2.6, 5.5], [8.78, 0.16, 10.64], [4.25, 9.58, 6.18], [4.11, 1.57, 10.79], [6.07, 7.41, 2.61], [7.29, 0.13, 10.33], [4.84, 7.19, 1.8], [9.69, 10.1, 9.91], [9.85, 0.1, 4.85], [10.69, 4.05, 3.6], [4.92, 6.72, 8.8], [4.1, 2.88, 10.03], [2.79, 2.59, 9.13], [0.33, 4.16, 6.75], [10.31, 2.74, 2.81], [6.59, 10.01, 0.2], [8.34, 8.84, 4.04], [4.82, 4.12, 1.34], [9.58, 6.86, 0.73], [9.7, 5.57, 0.43], [7.76, 7.69, 8.05], [4.54, 8.86, 4.71], [6.43, 6.77, 6.02], [4.08, 4.78, 6.89], [6.8, 8.01, 6.89], [1.66, 9.49, 4.8], [4.47, 7.97, 8.98], [6.53, 0.81, 5.04], [1.27, 1.7, 5.12], [10.48, 2.48, 8.55], [6.92, 4.7, 8.39], [10.88, 1.18, 7.76], [0.22, 3.76, 8.06], [3.4, 8.19, 10.09], [2.79, 5.3, 7.65], [7.66, 5.99, 5.46], [5.25, 9.86, 0.21], [3.74, 0.43, 3.73], [3.91, 4.05, 0.1], [7.27, 0.97, 3.89], [2.92, 2.15, 7.74]], "H": [[4.58, 6.01, 9.56], [8.23, 6.58, 4.74], [8.36, 5.69, 6.24], [4.97, 3.04, 9.39], [6.95, 0.41, 3.01], [9.79, 4.67, 3.73], [10.7, 10.49, 10.14], [2.73, 7.33, 10.1], [7.27, 9.07, 4.06], [4.65, 1.55, 0.81], [4.75, 3.22, 1.96], [7.31, 2.67, 7.06], [9.16, 1.17, 10.44], [7.33, 5.08, 4.95], [10.7, 2.37, 9.62], [4.07, 4.98, 10.49], [8.58, 3.45, 5.78], [6.57, 3.7, 8.64], [6.54, 8.37, 2.4], [8.64, 7.12, 7.73], [8.11, 8.61, 8.5], [5.88, 4.27, 1.09], [9.84, 2.99, 1.85], [7.25, 9.38, 0.81], [6.9, 1.11, 10.66], [6.85, 6.63, 2.49], [9.38, 2.62, 8.51], [3.0, 6.23, 8.16], [7.27, 7.14, 8.85], [7.3, 8.77, 6.26], [4.29, 0.6, 2.79], [7.89, 4.59, 7.91], [8.88, 0.03, 0.8], [7.09, 5.22, 9.34]], "N": [[1.4, 5.07, 10.31], [1.47, 2.59, 0.79], [2.06, 5.34, 4.86], [8.88, 8.53, 2.92], [0.36, 6.96, 3.42], [10.08, 9.24, 7.09], [0.69, 7.15, 6.4], [2.35, 5.15, 2.14], [0.15, 8.81, 1.11], [1.68, 10.75, 10.72], [4.59, 5.71, 3.99], [1.77, 9.22, 7.99], [10.93, 7.45, 9.28], [3.82, 3.07, 4.9], [2.83, 9.23, 1.94], [0.88, 0.26, 2.52]], "Si": [[9.76, 10.59, 8.12], [3.68, 4.78, 5.06], [1.42, 5.6, 6.41], [0.39, 8.19, 7.75], [4.11, 8.56, 0.88], [3.12, 9.58, 3.63], [5.4, 7.21, 4.43], [9.63, 9.26, 5.35], [6.4, 0.06, 8.5], [9.49, 1.09, 6.43], [2.43, 9.94, 6.5], [2.56, 9.75, 9.47], [1.61, 1.18, 6.9], [1.38, 10.0, 1.35], [10.79, 5.71, 9.85], [2.15, 4.23, 0.69], [10.26, 7.76, 2.24], [4.12, 5.58, 2.31], [2.76, 2.0, 4.06], [0.01, 3.17, 5.25], [2.27, 1.48, 10.65], [6.33, 1.64, 6.74], [9.05, 1.62, 3.96], [5.63, 5.71, 7.42], [4.52, 0.06, 9.79], [1.85, 4.22, 8.85], [5.37, 9.04, 7.62], [1.06, 2.0, 2.35], [0.67, 0.1, 4.3], [1.15, 5.38, 3.38], [10.19, 8.38, 10.58], [4.23, 2.87, 6.63], [5.02, 10.68, 4.88], [0.5, 8.0, 4.84]]}}, "density": {"method": "It's an input.", "g_per_cm3": 2.17}, "pressure": {"method": "The static pressure at that density, in r²SCAN+rVV10 by our DFT code.", "known_error": "It was within 1.5 GPa of VASP's in 19 films. It depends on the quench, and isn't a prediction of a deposited film's stress.", "gpa": 0.0}, "thermal_conductivity": {"method": "Calculated by the harmonic theory of Allen and Feldman, in r²SCAN+rVV10 without spin, by our plane-wave PAW DFT code. That relaxed the cell's atoms again at its volume, to 0.003 eV/Å, and found its force constants by perturbation theory, at 500 eV and the k-point (¼, ¼, ¼). They were interpolated to 4×4×4 wavevectors. The long-ranged forces of the Born charges are left out in this cell, where the filled and empty levels at that k-point, which may be a defect's, lie within 0.5 eV, and the levels there are smeared by 0.05 eV. A mode's diffusivity sums its couplings to the others by the heat flux, and we gave that sum's delta function a Gaussian's standard deviation of 1.8 meV, which is four spacings of the lower half of the modes. The modes have Bose–Einstein statistics, and the structure is frozen at every temperature. Anharmonicity, the long free paths of sound waves, any electrons' heat and a film's interfaces are left out.", "known_error": "It failed its check, and can read far too low. For 17 films of silicon nitride, silicon and carbon at room temperature, it gave a median 0.7 of the measured value, and 0.4 to 1.0 for eight in ten. It told them apart no better than one constant does. Hydrogenated silicon came out at a third of the measured value, and a bulk diamond-like carbon at under a tenth. Three carbon films read 0.8 to 1.5 at room temperature, and 0.4 to 0.9 at 100 K.", "cautions": ["Some of these results are doubtful; see the notes after them."], "at_300_k_w_per_m_k": 0.782, "along_x_y_and_z_at_300_k_w_per_m_k": [0.493, 0.871, 0.983], "by_temperature_w_per_m_k": {"100 K": 0.337, "150 K": 0.51, "200 K": 0.634, "250 K": 0.721, "300 K": 0.782, "400 K": 0.86, "500 K": 0.903, "600 K": 0.93}, "notes_on_the_results": {"cautions": ["In this cell, halving or doubling the Gaussian changes the value at 100 K by 14%."]}}, "run_times": ["r²SCAN+rVV10 relaxation, perturbation theory and Allen–Feldman sums in our DFT code (125 atoms): 1,367 s on 16 vCPUs (AMD EPYC)."]}